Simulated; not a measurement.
{"formula": "Y6PdSb2", "space_group": "P-62m", "property": "electric field gradients and quadrupole couplings", "method": {"name": "r²SCAN+rVV10", "program": "our DFT code", "known_error": "In our tests on 74 crystals, none a known magnet or with a U, 83 quadrupole couplings lay typically 10% from the measured ones, but small ones can be far off, and in four salts with nearly degenerate d orbitals Fe's Mössbauer splittings were mostly 1.6 to 3 times too large."}, "notes": ["The gradients are for atoms at rest. Vzz is the tensor's principal value of largest size. A coupling is the size of eQVzz/h, for the isotope's tabulated quadrupole moment Q (Stone, IAEA, INDC(NDS)-0833, 2021). A site's number counts its element's sites in the structure's order.", "Spin–orbit coupling is left out, which can move the gradients at and beside Sb. In our tests it moved some heavy elements' by next to nothing, and Bi's in Bi₂Se₃ by over half.", "The gradient at Pd is what is left of large parts that cancel. In our repeats of gradients over 0.3 × 10²¹ V/m² that passed our other checks, our DFT code's and VASP's sizes differed by over a quarter at 3 of 36 sites of Pd and 12 of 55 of Pt.", "The gradients are those of the magnetic state, whose order, uneven filling of the orbitals or slight distortion can give a site a gradient or an asymmetry that the structure's symmetry forbids. Where it makes a site's atoms differ, the largest is given. An NQR line leaves out the hyperfine field of that order, which would split it.", "The remaining notes are on the crystal's structure and ground state.", "r²SCAN+rVV10 can give a metal moments that are too large, or that the real one lacks, and can choose the wrong order."], "caution": "Some of these results are doubtful; see the notes after them.", "structure": {"cell": {"a": 8.314, "c": 4.117}, "sites": [["Y", "3f", 0.4068, 0, 0], ["Y", "3g", 0.7558, 0, 0.5], ["Pd", "1a", 0, 0, 0], ["Sb", "2d", "1/3", "2/3", 0.5]], "relaxed_in": "r²SCAN+rVV10", "starting_structure": "a calculated one from the Alexandria database"}, "values": {"sites": {"Y1": {"Vzz_1e21_V_per_m2": -2.18, "asymmetry": 0.56}, "Y2": {"Vzz_1e21_V_per_m2": -3.03, "asymmetry": 0.89}, "Pd": {"Vzz_1e21_V_per_m2": 13.3, "asymmetry": 0.0, "isotope": "105Pd", "quadrupole_coupling_size_MHz": 212, "highest_NQR_line_MHz": 63.5}, "Sb": {"Vzz_1e21_V_per_m2": -3.22, "asymmetry": 0.0, "Vzz_axis": "along c", "isotope": "121Sb", "quadrupole_coupling_size_MHz": 42.3, "highest_NQR_line_MHz": 12.7}}}, "ground_state": {"method": "r²SCAN+rVV10", "program": "our DFT code", "energy_above_hull_meV_per_atom": 0, "magnetic_order": "ferromagnetic"}, "notes_on_the_results": {"notes": ["By Löwdin's projections, Sb's p orbital along the axis of Vzz holds 1.32 electrons, and the two across it 1.30 each on average. These counts move charge from anions to cations, so they compare only between sites with like neighbours, and to about 0.03 electron. In our tests an imbalance of under 0.2 electron followed the gradient poorly.", "At Y1, Y2 and Pd, a coarser mesh of k-points may change the gradient by up to a quarter, or by 0.04 × 10²¹ V/m² where it is small.", "Where the asymmetry is near 1, Vzz's sign and axis say little."]}, "run_times": {"this_property": ["Our DFT code, r²SCAN+rVV10 single point with electric field gradients, 2 runs (9 atoms, spin-polarised): 67 s (1,024 k-points) and 1.8 min (2,000 k-points) on 16 vCPUs (AMD EPYC).", "Our DFT code, r²SCAN+rVV10 single point (9 atoms, 432 k-points, spin-polarised): 48 s on 16 vCPUs (AMD EPYC).", "Together these used 59 vCPU-minutes."]}}